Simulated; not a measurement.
{"formula": "SrNi2F8", "space_group": "C2", "property": "lattice thermal conductivity", "of": {"temperature_K": 300}, "method": {"name": "the phonons' Boltzmann equation with three-phonon, four-phonon and isotope scattering but none by spins, and wave-like tunnelling between branches, on forces from r²SCAN+U", "program": "The DFT code, phono3py 4.13 and FourPhonon 1.3, with our own scripts for the force constants", "known_error": "In our test of r²SCAN near 300 K on 44 crystals that are bonded in three dimensions, it lay typically 13% above single crystals' measured values and 50% above polycrystals', and one in ten was off by a factor of 2. None of those was a metal or a magnet, or held hydrogen."}, "notes": ["The crystal is taken as perfectly ordered, and any mixing of its elements on one kind of site, as in a solid solution, would usually lower the conductivity, and greatly if their masses differ widely.", "The conductivity is a mean over directions, for the perfect lattice as it is at 0 K, whether or not that survives to this temperature.", "The force constants were fitted to the forces in 142 randomly displaced supercells, with Born charges found by perturbation theory with PBEsol+U, on the crystal as relaxed in that, with a U of 6.2 eV on Ni.", "The forces are those of the ferromagnetic state that was calculated, at 0 K. Heat that the spins carry is left out, and so is their scattering of phonons. That scattering would lower the lattice's part, above all where the spins are disordered. In our test at 300 K, MnF₂, MnO and MnTe, and NiO and Fe₂O₃ with a U, came out at 0.7 to 1.4 times their measured conductivities, but Cr₂O₃ at 3.4 times.", "The strongest bonds set the cubic forces' share, which says little of a loosely held atom.", "The carriers' medians are weighted by the heat that each mode carries, and that of the free path needn't be the product of the other two. These medians follow whichever modes still carry the heat, so more scattering can raise them.", "Branches are counted from the lowest at each wavevector.", "The phonons' mesh has 990 wavevectors, and a listed mode's share of the heat is that of all its equivalent wavevectors together. The modes nearest Γ also stand for the longer waves that the mesh misses, so their shares, and those of the lowest frequencies, depend on the mesh.", "Tunnelling between branches is in the conductivity, and is left out of the shares of the heat and of the medians.", "An element's sites are numbered in the order in which the structure lists them.", "The heat capacity and the diffusivity too are the vibrations' alone.", "Wavevectors q are in the reciprocal axes of the conventional cell.", "The remaining notes are on the crystal's structure and ground state.", "In our tests on five chlorides and bromides, the gap in r²SCAN with a U was up to 1.5 eV too narrow. We have tested no fluoride, whose gap may be several eV too narrow.", "r²SCAN+U can choose the wrong magnetic order, or give one to a crystal that really has none."], "caution": "The crystal's structure or ground state is in some doubt; see the notes after the results.", "values": {"conductivity_W_per_m_K": 2.1, "conductivity_by_axis_W_per_m_K": {"a": 1.7, "b": 2.1, "c": 2.6}, "principal_conductivities_W_per_m_K": [1.5, 2.1, 2.6], "isotopically_pure_conductivity_W_per_m_K": 2.1, "conductivity_in_100_nm_grains_W_per_m_K": 1.8, "conductivity_by_axis_within_one_100_nm_grain_W_per_m_K": {"a": 1.4, "b": 1.9, "c": 2.3}, "frequency_below_which_heat_is_carried_in_100_nm_grains_cm-1": {"50%": 64, "90%": 349}, "percent_of_heat_by_the_lowest_three_branches_in_100_nm_grains": 68, "lattice_thermal_diffusivity_mm2_per_s": 0.79, "isochoric_heat_capacity_MJ_per_m3_K": 2.67, "heat_carriers": {"median_free_path_nm": 9.9, "median_speed_km_per_s": 2.4, "median_lifetime_ps": 3.6, "percent_of_heat_capacity_that_carries_half_the_heat": 1.1}, "frequency_below_which_heat_is_carried_cm-1": {"50%": 56, "90%": 329}, "percent_of_heat_by_frequency_cm-1": {"0 to 50": 44, "50 to 100": 30, "100 to 150": 8, "150 to 200": 4, "200 to 250": 1, "250 to 300": 1, "300 to 350": 2, "350 to 400": 3, "400 to 450": 2, "over 450": 4}, "percent_of_heat_by_branch": {"1": 23, "2": 28, "3": 22, "4": 4, "5": 2, "6": 2, "7 to 33": 19}, "modes_that_carry_the_most_heat": [{"branch": 2, "at": "q = (1/5, 1/11, 0)", "equivalent_wavevectors": 4, "frequency_cm-1": 26, "speed_km_per_s": 3.3, "lifetime_ps": 19, "percent_of_heat": 2.1}, {"branch": 3, "at": "q = (1/5, 0, 0)", "equivalent_wavevectors": 2, "frequency_cm-1": 29, "speed_km_per_s": 4.9, "lifetime_ps": 16, "percent_of_heat": 2.0}, {"branch": 2, "at": "q = (0, 1/11, 0)", "equivalent_wavevectors": 2, "frequency_cm-1": 21, "speed_km_per_s": 3.2, "lifetime_ps": 30, "percent_of_heat": 1.9}, {"branch": 3, "at": "q = (1/5, 1/11, −1/9)", "equivalent_wavevectors": 4, "frequency_cm-1": 49, "speed_km_per_s": 4.5, "lifetime_ps": 7.6, "percent_of_heat": 1.6}, {"branch": 3, "at": "q = (1/5, 0, −1/9)", "equivalent_wavevectors": 2, "frequency_cm-1": 38, "speed_km_per_s": 4.7, "lifetime_ps": 12, "percent_of_heat": 1.6}, {"branch": 3, "at": "q = (0, 1/11, 0)", "equivalent_wavevectors": 2, "frequency_cm-1": 26, "speed_km_per_s": 4.1, "lifetime_ps": 16, "percent_of_heat": 1.6}, {"branch": 1, "at": "q = (0, 1/11, 1/9)", "equivalent_wavevectors": 4, "frequency_cm-1": 21, "speed_km_per_s": 2.4, "lifetime_ps": 25, "percent_of_heat": 1.5}, {"branch": 2, "at": "q = (1/5, 0, −1/9)", "equivalent_wavevectors": 2, "frequency_cm-1": 24, "speed_km_per_s": 3.1, "lifetime_ps": 24, "percent_of_heat": 1.5}], "heat_capacity_weighted_anharmonic_linewidth_percent_of_frequency": 3.3, "cubic_forces_at_classical_thermal_displacements_percent_of_harmonic": 18, "four_phonon_percent_of_heat_carrying_phonons_scattering": 11, "tunnelling_percent_of_conductivity": 15}, "structure": {"cell": {"a": 11.849, "b": 4.778, "c": 5.237, "beta": 108.34}, "sites": [["Sr", "2a", 0, 0, 0], ["Ni", "4c", 0.2487, 0.0793, 0.7465], ["F", "4c", 0.1036, 0.4534, 0.1966], ["F", "4c", 0.1036, 0.2079, 0.699], ["F", "4c", 0.1931, 0.7608, 0.9262], ["F", "4c", 0.1936, 0.9133, 0.4111]], "relaxed_in": "r²SCAN+U (U = 2.4 eV on Ni)", "starting_structure": "a calculated one from the Open Quantum Materials Database"}, "ground_state": {"method": "r²SCAN+U", "program": "dft", "energy_above_hull_meV_per_atom": 38, "magnetic_order": "ferromagnetic", "kind_of_order_is_decided_in_this_method": false}, "notes_on_the_results": {"notes": ["The direction of the lowest principal value lies along the normal to b and c.", "The conductivity would be 12% higher without four-phonon scattering, and unchanged in the relaxation-time approximation.", "Our own correction for the longest sound waves, which phono3py's mesh samples poorly, gives 10% of the conductivity.", "The grains' walls are taken to scatter every phonon. The conductivity in grains includes 0.31 W/(m K) of tunnelling, which was calculated again with the walls' scattering added to the modes' widths. The values by axis within one grain include tunnelling.", "Tunnelling isn't calculated again for the mean values without four-phonon scattering and with one isotope of each element, but is held at 0.31 W/(m K).", "By the fitted force constants, the lowest optical mode at Γ is 93 cm⁻¹, with 85% of its kinetic energy on F (37% on F4 and 20% on F1) and 13% on Sr; and the lowest mode of the waves that double the cell, at the zone-boundary point q = (1, 0, 0), is 44 cm⁻¹, moving the atoms mostly along b, with 58% of its kinetic energy on F (21% on F1 and 19% on F4) and 41% on Ni. A mode can be low because its atoms are heavy, so these shares needn't show which atom is held most loosely.", "A separate calculation of its harmonic spectrum, by frozen waves, found no imaginary mode at its own wavevectors.", "The remaining notes are on the crystal's structure and ground state.", "The magnetic order is undecided, since the lowest states are too close to rank with confidence.", "The gap depends on the order: in r²SCAN+U and on the same k-points, another state, with opposed spins and no net moment, has a gap that is 0.15 eV wider."]}, "run_times": {"this_property": ["Drawing of randomly displaced supercells: 3 s on 4 vCPUs (AMD EPYC).", "r²SCAN+U single point, 146 runs (spin-polarised): from 12 s (33 atoms, 18 k-points) to 2.2 min (55 atoms, 24 k-points) on 16 vCPUs, summing to 70 min.", "PBEsol+U single point, 5 runs (11 atoms, spin-polarised): from 14 s (36 k-points, light settings) to 75 s (288 k-points) on 4 vCPUs (Intel Xeon), summing to 2.5 min.", "PBEsol+U search for the lowest filling of the orbitals, 2 runs (11 atoms, 16 k-points, spin-polarised, light settings): 12 to 34 s each on 4 vCPUs (Intel Xeon).", "PBEsol+U relaxation (11 atoms, 64 k-points, spin-polarised, 7 steps): 34 s on 4 vCPUs (Intel Xeon).", "PBEsol+U single point with band energies, 2 runs (11 atoms, 288 k-points, spin-polarised): 14 s (bands at 22 k-points) and 32 s (bands at 112 k-points) on 16 vCPUs (Intel Xeon).", "PBEsol+U DFPT permittivity and Born charges with their ground state (11 atoms, 200 k-points, further k-points of its own for the field's response, spin-polarised): 2.1 min on 16 vCPUs (Intel Xeon).", "phono3py and FourPhonon, phonon Boltzmann transport with three-phonon scattering and randomly sampled four-phonon processes, after a fit of force constants to given forces (11 atoms, 990 three-phonon q-points): 8.2 min on 16 vCPUs (AMD EPYC).", "Together these used 22 vCPU-hours."]}}